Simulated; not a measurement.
{"formula": "Mg2Pt", "space_group": "I4/mcm", "property": "relaxed structure and formation energy", "method": {"name": "r²SCAN", "program": "our DFT code", "known_error": "On alloys and other crystals with few anions or none in our tests, it missed measured formation enthalpies by 0.05 eV per atom and volumes by 1.5% on average."}, "notes": ["A learned potential took the relaxation's first steps, and DFT finished it. No distortion of lower symmetry was looked for, except any that an order of spins or orbitals brings, so the crystal may be unstable against one.", "The values with spin–orbit coupling rest on a further run, with no atom moved. All the others leave it out. In our tests on six compounds, our DFT code and VASP differed by 0.01 eV per atom on average in the coupling's effect on the formation energy.", "The hull is built from a list of measured and predicted phases of these elements, in the same method. Most of those were relaxed by a learned potential and then loosely by DFT, which in a few left the potential's cell as it was.", "In our tests the cohesive energies of 22 transition metals missed by 0.4 eV per atom on average, and a compound carries its elements' errors in proportion.", "The states at the Fermi level are averaged over about 0.1 eV.", "The formation energy is relative to hcp Mg and fcc Pt."], "structure": {"cell": {"a": 6.306, "c": 5.647}, "sites": [["Mg", "8h", 0.1825, 0.6825, 0], ["Pt", "4a", 0, 0, 0.25]], "relaxed_in": "r²SCAN", "before_relaxation": {"source": "a calculated one from the Materials Project", "space_group": "I4/mcm", "cell": {"a": 6.303, "c": 5.633}, "sites": [["Mg", "8h", 0.1811, 0.6811, 0], ["Pt", "4a", 0, 0, 0.25]]}}, "values": {"formation_energy_eV_per_atom": -0.739, "energy_above_hull_meV_per_atom": 0, "cohesive_energy_eV_per_atom": 3.77, "band_gap_eV": 0.0, "states_at_fermi_level_per_eV_per_atom": 0.23, "unenhanced_sommerfeld_coefficient_mJ_per_K2_per_mol_of_atoms": 0.55, "density_g_per_cm3": 7.21, "volume_Å3_per_atom": 18.72, "magnetic_order": "none", "formation_energy_with_spin_orbit_eV_per_atom": -0.718, "band_gap_with_spin_orbit_eV": 0.0, "states_at_fermi_level_with_spin_orbit_per_eV_per_atom": 0.24, "dimensions_of_bonding": 3, "is_polar": false, "nearest_neighbours_Å": {"Mg–Pt": 2.71}, "neighbours": {"Mg": "4 Pt at 2.71 Å and 7 Mg (2 at 3.07, 1 at 3.26 and 4 at 3.27 Å)", "Pt": "8 Mg at 2.71 Å and 2 Pt at 2.82 Å"}, "lowest_mixture_of_other_formulas": [{"formula": "Mg5Pt2", "space_group": "P6_3/mmc", "share_of_atoms": 0.778, "formation_energy_eV_per_atom": -0.667, "structure_is_by_analogy": true}, {"formula": "MgPt", "space_group": "P4/mmm", "share_of_atoms": 0.222, "formation_energy_eV_per_atom": -0.912, "structure_is_by_analogy": true}], "energy_above_that_mixture_meV_per_atom": -18}, "measured": ["The measured enthalpy of formation is −0.676 eV per atom, at 298 K, by solution calorimetry, taken here to be of the form with space group I4/mcm (Dębski et al., Materials, 2025).", "A measured enthalpy of formation is usually for about 298 K, and from the elements in their standard states. It includes zero-point motion and the heat that the compound and its elements take up from 0 K, which a calculated formation energy leaves out.", "Measured: formation enthalpy -195.6 kJ/mol (powder, 298 K, solution calorimetry in tin).", "Measured: formation enthalpy -196 kJ/mol (at 298 K, by solution calorimetry).", "Measured: formation enthalpy -195.6 kJ/mol, or -0.6758 eV/atom (powder, 298 K, solution calorimetry in tin)."], "notes_on_the_results": {"notes": ["Another structure of this formula, one built by analogy in space group Fd-3m, lies 11 meV per atom above the crystal.", "The relaxed crystal is itself among the listed phases, one from the Materials Project, and the Materials Project or the COD lists a sample in its space group.", "No lower state came from starting with parallel spins.", "It has no gap, as the valence and conduction bands overlap, by at least 0.67 eV.", "With spin–orbit coupling it has no gap, as the valence and conduction bands overlap by at least 0.54 eV. Without it there is none, as they overlap by at least 0.67 eV. The two overlaps come from different k-points, so a change in them needn't all be the coupling's."]}, "run_times": {"relaxation_and_ground_state": ["Our DFT code, r²SCAN single point, 5 runs (6 atoms): from 3 s (7×7×7 k-mesh, light settings) to 14 s (7×7×7 k-mesh, spin-polarised, light settings) on 4 vCPUs (AMD EPYC), summing to 40 s.", "Our DFT code, r²SCAN relaxation (6 atoms, 7×7×7 k-mesh, 7 steps): 23 s on 4 vCPUs (AMD EPYC).", "Our DFT code, r²SCAN single point with band energies, 3 runs (6 atoms, 8×8×8 k-mesh): from 6 s (bands at 26 k-points) to 8 s (bands at 197 k-points) on 4 vCPUs (AMD EPYC), summing to 20 s.", "Our DFT code, r²SCAN single point with band energies (6 atoms, 8×8×8 k-mesh, bands at 572 k-points): 7 s on 16 vCPUs (AMD EPYC).", "Our DFT code, r²SCAN single point with density of states (6 atoms, 192 k-points, 1,536-point k-mesh for the density of states): 8 s on 4 vCPUs (AMD EPYC).", "Our DFT code, r²SCAN+SOC single point with density of states (6 atoms, 192 k-points, 1,536-point k-mesh for the density of states): 27 s on 16 vCPUs (Intel Xeon).", "Our DFT code, r²SCAN+SOC single point with band energies (6 atoms, 192 k-points, bands at 10 k-points): 21 s on 4 vCPUs (AMD EPYC).", "Together these used 17 vCPU-minutes."]}}